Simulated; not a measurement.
{"property": "core-level binding energies and their shifts (XPS)", "surface": "Ir(111), with a quarter layer of O in fcc hollows (2×2)", "species": "ClF3 (chlorine trifluoride), adsorbed whole. 1 of its F is bonded to 1 Ir of the surface.", "structure_from": "r²SCAN+rVV10 in our DFT code relaxed it, after a search with a learned potential. It's the lowest structure found in which the adsorbate stays whole, but the search also met a lower product of a reaction. In that functional it lies at -0.95 eV from the clean slab and the free adsorbate.", "series": ["Core levels after adsorption of fluorinating gases on Ir(111), with a quarter layer of O in fcc hollows (2×2), changing the gas", "Core levels after adsorption of the compounds MF3 on Ir(111), with a quarter layer of O in fcc hollows (2×2), changing the central atom M", "Core levels after adsorption of ClF3 on metals with adsorbed O, changing the metal, with its usual cover of O"], "slab": "The slab was cut from the bulk crystal, with 4 atomic layers. The lowest 2 are held at the bulk's places. Here its cell has 64 Ir, 4 O, Cl and 3 F in all, on 1.02 nm², which makes 0.98 of the added species per nm².", "definition": "A binding energy is the energy that takes one electron out of that atom's core shell, with the other electrons relaxed and the nuclei held, as in the main line of an X-ray photoelectron spectrum (XPS). It counts from the Fermi level. For a shift from a gas, the clean face's work function is added. A shift is this line less the other, so that a positive one is a higher binding energy. Its initial-state part is the change in the depth of the shell's Kohn–Sham level without a hole, and its final-state part is the rest, which is negative where the hole is better screened. Satellites, multiplets and vibrations are left out.", "method": "Plane-wave PAW DFT in VASP 6.6.1, in r²SCAN, RPBE and PBEsol, all on that one structure, with a cutoff of 450 eV, real-space projectors, Gaussian smearing of 0.15 eV, a shifted 3×3 mesh, and the Coulomb kernel cut off across the vacuum. The PAW files are Ir, O, Cl_GW and F. Each energy is the difference of two self-consistent total energies, with and without the hole (ΔSCF). The hole is spherical and has no spin, and the rest of the core is frozen. The runs have no spin. The electron goes to the Fermi level. Our own classical correction, for a charge and its mirror image with the calculated dipole, takes out the repulsion of the hole's periodic images. Charges are Bader's, from critic2, and count the hole's own. They're only a rough guide to a shift, since a hole makes its atom's basin swell, and the border between two atoms of one element moves easily. So a species' gain of Bader electrons overstates what the hole draws from the slab, most of all where its atom is bonded to the surface. A bond here is a distance within about 0.4 Å of the sum of two covalent radii.", "scale": "The calculation gives only differences, so each functional is made to match one measured line of each element, which no shift depends on: F 1s at 694.31 eV in HF gas (as given by Beach, 1985); Cl 2p3/2 at 207.39 eV in HCl gas (as given by Beach, 1985); Ir 4f7/2 at 60.8 eV from the Fermi level in iridium (as given by the X-Ray Data Booklet).", "known_errors": "Our lab check was on faces of metals, clean and with atoms or small molecules. r²SCAN missed 19 measured shifts of the substrate's own top atoms by 0.07 eV on average, or 20% of their mean size (RPBE by 0.06 eV and PBEsol by 0.06 eV), and by 0.1 at most, and had the right sign in 15 of the 15 of 0.2 eV or more. It missed 34 binding energies by 0.20 eV on average, or 0.05% (RPBE by 0.26 eV and PBEsol by 0.27 eV), and by 0.7 at most. In a change of those from one species or surface to another it missed by 0.29 eV, or 23% of the changes' mean size. That met our own marks. It had no case like this one, with such a species on this sort of substrate, so these values' errors may be larger. On the molecules by which we chose the PAW files, r²SCAN's shifts differed on average from those of all-electron PySCF, whose whole core relaxes, by 0.03 eV for F (3%; 8 molecules; 0.01 eV in the final-state part alone) and 0.09 eV for Cl (3%; 7 molecules; 0.03 eV in the final-state part alone). No all-electron calculation has tested the frozen core of Ir. In tests on Al, Cu or Ru, a line moved by 0.02 eV on average and 0.07 at most with the holes twice as far apart, at the same coverage (6 holes, in PBEsol); by 0.01 eV on average and 0.02 at most with a finer k-mesh (6 holes, in PBEsol); by 0.04 eV on average and 0.14 at most with a cutoff of 600 eV and exact projectors (6 holes, in r²SCAN). At the top of a tall species the holes' distance moved one by 0.11 eV. No thicker slab of a metal was tested. No shift of a surface species from a free molecule was checked against measurements, and such a one also has the error of the face's vacuum level. The lines are for this coverage, and include the field of the species in the other cells. In three PBEsol tests outside metals, a quarter of the coverage moved a line by 0.14 to 0.37 eV, or 14 to 27% of the species' change to the vacuum level. A line also depends on its structure: bonds 0.02 Å shorter moved one molecule's Hf 4f by 0.22 eV.", "doubts_on_the_structure": ["It counts as whole, but has 1 Cl–F bond stretched by over 18%, and so has gone part of the way to a reaction."], "substrate": {"about": "Its own lines are of a hole in a supercell of 64 atoms of the bulk crystal, at the slab's calculated lattice. The scales' crystals have lattices of their own, so even a pure metal's line can differ a little from the one that sets its scale.", "binding_energy_eV": {"Ir 4f7/2": {"r²SCAN": 60.81, "RPBE": 60.81, "PBEsol": 60.81}}, "clean_face's_work_function_eV": {"r²SCAN": 5.71, "RPBE": 5.47, "PBEsol": 5.73}, "work_function_with_the_species_in_r²SCAN_eV": 5.99}, "lines": [{"line": "F 1s", "atom": "F1", "which_is": "F in ClF3, bonded to Ir of the surface", "atoms_like_it_with_itself": 1, "bond_lengths_ang": {"surface Ir": [2.06]}, "height_over_the_clean_face's_outermost_heavy_atom_ang": 0.8, "binding_energy_eV": {"r²SCAN": 682.58, "RPBE": 682.64, "PBEsol": 682.77}, "shifts": [{"from": "free ClF3's F bonded to Cl (the one at 692.36 eV in r²SCAN, 1.71 Å from its heavy neighbour)", "eV": {"r²SCAN": -4.06, "RPBE": -4.14, "PBEsol": -3.93}, "initial-state_part_in_r²SCAN_eV": -0.62, "final-state_part_in_r²SCAN_eV": -3.44}], "in_r²SCAN": {"bader_charge_without_and_with_the_hole_e": [-0.57, -0.01], "species'_gain_of_bader_electrons_with_the_hole": 0.59, "correction_for_the_hole's_images_already_included_eV": -0.01}}, {"line": "Cl 2p3/2", "atom": "Cl2", "which_is": "Cl in ClF3 (which has no bond to the surface), bonded to 2 F", "atoms_like_it_with_itself": 1, "bond_lengths_ang": {"F": [1.66, 1.69]}, "height_over_the_clean_face's_outermost_heavy_atom_ang": 1.9, "doubt": "The hole draws much of an electron from the slab, although its species has no bond to the surface. That state may be weak in a spectrum, whose main line would then lie higher.", "binding_energy_eV": {"r²SCAN": 201.12, "RPBE": 201.02, "PBEsol": 201.06}, "shifts": [{"from": "free ClF3's Cl bonded to 3 F", "eV": {"r²SCAN": -5.96, "RPBE": -6.0, "PBEsol": -5.78}, "initial-state_part_in_r²SCAN_eV": -0.54, "final-state_part_in_r²SCAN_eV": -5.42}], "in_r²SCAN": {"bader_charge_without_and_with_the_hole_e": [1.16, 0.92], "species'_gain_of_bader_electrons_with_the_hole": 1.11, "correction_for_the_hole's_images_already_included_eV": -0.01}}, {"line": "F 1s", "atom": "F3", "which_is": "F in ClF3 (which has no bond to the surface), bonded to Cl", "atoms_like_it_with_itself": 1, "bond_lengths_ang": {"Cl": [1.69]}, "height_over_the_clean_face's_outermost_heavy_atom_ang": 3.4, "doubt": "The hole draws much of an electron from the slab, although its species has no bond to the surface. That state may be weak in a spectrum, whose main line would then lie higher.", "binding_energy_eV": {"r²SCAN": 683.07, "RPBE": 683.09, "PBEsol": 683.18}, "shifts": [{"from": "free ClF3's F bonded to Cl (the one at 694.77 eV in r²SCAN, 1.61 Å from its heavy neighbour)", "eV": {"r²SCAN": -6.0, "RPBE": -5.92, "PBEsol": -5.72}, "initial-state_part_in_r²SCAN_eV": -1.43, "final-state_part_in_r²SCAN_eV": -4.57}], "in_r²SCAN": {"bader_charge_without_and_with_the_hole_e": [-0.4, 0.04], "species'_gain_of_bader_electrons_with_the_hole": 0.97, "correction_for_the_hole's_images_already_included_eV": -0.04}}, {"line": "F 1s", "atom": "F4", "which_is": "F in ClF3 (which has no bond to the surface), bonded to Cl", "atoms_like_it_with_itself": 1, "bond_lengths_ang": {"Cl": [1.66]}, "height_over_the_clean_face's_outermost_heavy_atom_ang": 2.7, "doubt": "The hole draws much of an electron from the slab, although its species has no bond to the surface. That state may be weak in a spectrum, whose main line would then lie higher.", "binding_energy_eV": {"r²SCAN": 683.86, "RPBE": 683.84, "PBEsol": 683.91}, "shifts": [{"from": "free ClF3's F bonded to Cl (the one at 692.35 eV in r²SCAN, 1.71 Å from its heavy neighbour)", "eV": {"r²SCAN": -2.78, "RPBE": -2.94, "PBEsol": -2.79}, "initial-state_part_in_r²SCAN_eV": 1.24, "final-state_part_in_r²SCAN_eV": -4.02}], "in_r²SCAN": {"bader_charge_without_and_with_the_hole_e": [-0.4, 0.05], "species'_gain_of_bader_electrons_with_the_hole": 0.9, "correction_for_the_hole's_images_already_included_eV": -0.02}}, {"line": "Ir 4f7/2", "atom": "Ir5", "which_is": "surface Ir bonded to 9 Ir, and to F of the species", "atoms_like_it_with_itself": 1, "bond_lengths_ang": {"Ir": "2.70 to 2.74", "species F": [2.06]}, "height_over_the_clean_face's_outermost_heavy_atom_ang": -1.2, "binding_energy_eV": {"r²SCAN": 60.6, "RPBE": 60.59, "PBEsol": 60.61}, "shifts": [{"from": "the substrate's own line", "eV": {"r²SCAN": -0.21, "RPBE": -0.22, "PBEsol": -0.2}, "initial-state_part_in_r²SCAN_eV": -0.23, "final-state_part_in_r²SCAN_eV": 0.02}], "in_r²SCAN": {"bader_charge_without_and_with_the_hole_e": [0.22, 0.05], "correction_for_the_hole's_images_already_included_eV": 0.0}}], "agreement_of_the_functionals": {"shifts_whose_sign_they_agree_on": 5, "shifts_whose_sign_they_disagree_on": 0, "their_mean_span": "0.18 eV, or 5% of the shifts' mean size"}, "clean_face's_top_atoms'_binding_energies_in_r²SCAN_eV": ["Ir bonded to O and 9 Ir, 1.2 Å deep: 60.71", "Ir bonded to 9 Ir, 1.3 Å deep: 60.08", "Ir bonded to 12 Ir, 3.4 Å deep: 60.88"], "structure": {"about": "In Å, with z along the outward normal. The atoms with lines are numbered, and the rest of the species and the slab's nearest atoms follow.", "cell_ang": [[10.844, 0.0, 0.0], [-5.422, 9.391, 0.0], [0.0, 0.0, 22.0]], "atoms": ["F1 0.00 0.00 0.00", "Cl2 0.00 -1.85 1.07", "F3 -0.02 -0.99 2.52", "F4 -0.01 -3.29 1.90", "Ir5 0.01 0.08 -2.05", "O 0.01 -2.94 -0.74", "Ir 0.01 -1.47 -4.27", "Ir -1.33 0.87 -4.26", "Ir 1.36 0.87 -4.25", "Ir 1.43 -2.24 -2.07", "Ir -1.41 -2.24 -2.07", "Ir -2.72 0.03 -2.03", "Ir 2.74 0.04 -2.03", "Ir 1.31 2.48 -2.03", "Ir -1.29 2.48 -2.03", "O -2.69 1.65 -0.82", "O 2.71 1.65 -0.82"]}, "run_times": ["the ground state of a slab in VASP, in PBEsol and then RPBE and then r²SCAN (72 atoms): 2,025 s on 16 vCPUs (Intel Xeon).", "a core hole of a slab in VASP, in PBEsol and then RPBE and then r²SCAN, 5 runs (72 atoms): 2,345 to 2,889 s each on 16 vCPUs (AMD EPYC, Intel Xeon)."]}